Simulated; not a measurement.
{"formula": "WO3", "space_group": "P2_12_12_1", "property": "Seebeck coefficient against doping and temperature", "of": {"carriers": "electrons"}, "method": {"name": "Boltzmann equation at a constant relaxation time, on HSE06's bands with spin–orbit coupling, as our own script fitted them to its levels and r²SCAN's", "program": "The DFT code and BoltzTraP2 26.3.1", "known_error": "In our only tests with gaps over 1 eV in r²SCAN, on three oxides and TiCoSb, whose gaps reach 2.2 eV, it fell short of all 14 measured coefficients, typically by a third."}, "notes": ["BoltzTraP2 interpolated the bands from 255 k-points that symmetry leaves distinct, and misses further points near the edges by about 1 meV.", "Each mass is that of one parabolic band with as many electrons and the same conductivity or Seebeck coefficient.", "While one sign of carrier conducts, the coefficient depends on how the relaxation time changes with energy, and not on its length. The second set of values has scattering in proportion to the density of states, which in doped crystals missed measurements by more, nearly always falling short, and sometimes had the wrong sign.", "Doping only moves the Fermi level in the static crystal's bands, which is crude at 10²¹ per cm³. Phonon drag and polarons are left out, and whether the crystal can be so doped or so heated isn't calculated.", "The remaining notes are on the crystal's structure and ground state.", "The gap in r²SCAN is typically 20 to 30% too narrow, by our tests."], "caution": "Some of these results are doubtful; see the notes after them.", "values": {"net_doping_per_cm3": [1e+18, 1e+19, 1e+20, 1e+21], "seebeck_coefficient_microvolt_per_K": {"300 K": [-557, -362, -183, -40], "600 K": [-646, -448, -253, -85], "900 K": [-694, -496, -300, -125]}, "seebeck_coefficient_with_scattering_by_density_of_states_microvolt_per_K": {"300 K": [-453, -266, -137, -24], "600 K": [-592, -396, -214, -49], "900 K": [-648, -450, -257, -79]}, "seebeck_coefficient_by_axis_microvolt_per_K": {"a": {"300 K": [-559, -363, -178, -36], "600 K": [-638, -440, -244, -75], "900 K": [-683, -484, -288, -111]}, "b": {"300 K": [-564, -371, -197, -40], "600 K": [-657, -459, -263, -83], "900 K": [-700, -502, -304, -120]}, "c": {"300 K": [-472, -279, -115, -119], "600 K": [-633, -438, -268, -232], "900 K": [-808, -612, -428, -264]}}, "conductivity_over_relaxation_time_1e18_per_ohm_m_s": {"300 K": [0.037, 0.37, 3.7, 38], "600 K": [0.038, 0.38, 3.8, 37], "900 K": [0.038, 0.38, 3.8, 37]}, "conductivity_over_relaxation_time_by_axis_1e18_per_ohm_m_s": {"a": {"300 K": [0.066, 0.66, 6.6, 60], "600 K": [0.065, 0.65, 6.4, 58], "900 K": [0.062, 0.62, 6.1, 56]}, "b": {"300 K": [0.041, 0.41, 4.1, 51], "600 K": [0.045, 0.45, 4.6, 50], "900 K": [0.047, 0.47, 4.8, 48]}, "c": {"300 K": [0.005, 0.047, 0.31, 2.2], "600 K": [0.003, 0.03, 0.27, 4.4], "900 K": [0.0039, 0.039, 0.39, 7.3]}}, "fermi_level_above_the_conduction_band_bottom_eV": {"300 K": [-0.09, -0.03, 0.05, 0.24], "600 K": [-0.25, -0.12, 0.0, 0.23], "900 K": [-0.42, -0.24, -0.05, 0.22]}, "conductivity_mass_in_electron_masses": {"300 K": [0.76, 0.76, 0.76, 0.75], "600 K": [0.75, 0.75, 0.75, 0.75], "900 K": [0.75, 0.75, 0.75, 0.76]}, "seebeck_mass_in_electron_masses": {"300 K": [1.6, 1.7, 1.8, 1.3], "600 K": [1.6, 1.6, 1.6, 1.5], "900 K": [1.6, 1.6, 1.6, 1.6]}, "highest_power_factor_over_relaxation_time_1e10_W_per_m_K2_s": {"300 K": 13, "600 K": 30, "900 K": 58}, "doping_at_that_power_factor_per_cm3": {"300 K": 2e+20, "600 K": 3e+20, "900 K": 1e+21}, "seebeck_coefficient_at_that_power_factor_microvolt_per_K": {"300 K": -141, "600 K": -153, "900 K": -125}, "gap_of_these_bands_eV": 3.05}, "structure": {"cell": {"a": 5.196, "b": 5.287, "c": 7.736}, "sites": [["W", "4a", 0.2348, 0.0028, 0.0361], ["O", "4a", 0.0364, 0.2873, 0.0329], ["O", "4a", 0.0306, 0.2789, 0.467], ["O", "4a", 0.1845, 0.0078, 0.7559]], "relaxed_in": "r²SCAN", "starting_structure": "a calculated one from the Alexandria database"}, "ground_state": {"method": "r²SCAN", "program": "dft", "energy_above_hull_meV_per_atom": 0, "magnetic_order": "none"}, "notes_on_the_results": {"notes": ["The bands are r²SCAN's, corrected by a fit to HSE06's own levels at 40 k-points. Near the edges the fit misses a point that is left out of it by about 2 meV, on average.", "The bands have a gap of 3.05 eV, against a gap of 2.15 eV in r²SCAN with spin–orbit coupling.", "Within 0.3 eV of their bottom, the conduction bands have minima at a point near k = (0, 0.06, 0) (2 valleys, in one spin–orbit branch), at Γ (one valley, in one spin–orbit branch, 0.03 eV higher), at Γ (one valley, 0.06 eV higher), at the zone-boundary point k = (0, 0, 0.5) (one valley, in one spin–orbit branch, 0.09 eV higher) and further off at other points. Here k is in the reciprocal axes of the conventional cell. Valleys with a barrier of under 15 meV between them count as one. Where the coupling parts the spins, a valley that is named for a point may lie beside it.", "The values without an axis are for grains of all orientations side by side. It can conduct under 5% as well along c as it does at best, so the coefficient there is of little use.", "The highest power factor is sought among the dopings of 10¹⁷ to 10²¹ per cm³ that give the coefficient the carriers' own sign, and leave the Fermi level within 0.5 eV of the gap. At 900 K it is still rising at one of those limits."]}, "run_times": {"this_property": ["r²SCAN+SOC single point with band energies, 6 runs (16 atoms, 54 k-points): from 12 s (bands at 3 k-points) to 40 s (bands at 108 k-points) on 16 vCPUs (AMD EPYC), summing to 2.7 min.", "Gaussian-process model of a hybrid's correction to the bands, 3 runs: 1 to 3 s each on 4 vCPUs (AMD EPYC), summing to 6 s.", "HSE06+SOC single point with band energies, 2 runs (16 atoms, 24 k-points, light settings): 3.6 min (bands at 12 k-points) and 4.0 min (bands at 18 k-points) on 16 vCPUs (AMD EPYC).", "BoltzTraP2, band interpolation and Boltzmann transport (16 atoms, 32 bands, 255 irreducible k-points): 7 s on 4 vCPUs (AMD EPYC).", "BoltzTraP2, band interpolation and search for valleys (16 atoms, 32 bands, 255 irreducible k-points): 4 s on 4 vCPUs (AMD EPYC).", "Together these used 2.8 vCPU-hours."]}}